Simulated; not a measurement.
{"material": "amorphous Sb₁₇Ga₇Se₇₆", "nominal_atomic_percent": {"Ga": 7.0, "Sb": 17.0, "Se": 76.0}, "how_its_cells_were_made": "A learned potential (a NEP) cooled 6 melts of about 100 atoms (starting temperature 1200 K) at 0.7 K/ps, under 0.3 GPa, and another, PET-MAD, annealed them. VASP, in r²SCAN+rVV10 without spin, then relaxed each glass's atoms and volume at 0 K. The melts were cooled under a load, which was chosen to bring six trial glasses near their measured densities. So fast a quench leaves more disorder than a real glass has, and the composition may really crystallise or unmix.", "cell": "Number 4 of 6. One cell's values scatter about the glass's.", "atoms_in_the_cell": {"Ga": 7, "Sb": 17, "Se": 76}, "structure": {"method": "A learned potential's quench, last relaxed in r²SCAN+rVV10 by our DFT code.", "cubic_cell_side_angstrom": 14.352, "positions_angstrom": {"Ga": [[13.63, 2.59, 14.1], [4.27, 2.74, 12.09], [6.44, 5.83, 11.28], [2.92, 3.95, 8.5], [1.18, 5.18, 11.63], [5.81, 0.11, 14.27], [8.16, 2.42, 12.45]], "Sb": [[13.98, 3.7, 4.24], [9.28, 10.53, 5.97], [6.1, 13.61, 10.31], [10.62, 8.33, 1.48], [9.17, 13.71, 14.08], [13.85, 0.82, 8.13], [8.71, 9.07, 12.88], [1.75, 8.77, 11.16], [5.53, 12.52, 6.53], [8.79, 6.94, 4.85], [13.91, 6.12, 0.14], [14.2, 11.37, 13.39], [3.12, 1.94, 4.96], [9.59, 4.69, 9.77], [12.76, 0.12, 11.61], [6.64, 1.64, 7.95], [11.99, 7.2, 7.72]], "Se": [[2.36, 8.6, 7.6], [0.37, 3.97, 1.49], [13.33, 4.47, 12.51], [5.88, 4.73, 5.62], [11.73, 10.82, 1.24], [0.46, 0.82, 13.13], [0.91, 8.7, 4.9], [7.69, 11.92, 8.15], [10.63, 8.7, 4.4], [4.11, 7.1, 1.7], [6.83, 5.21, 2.02], [6.66, 10.15, 9.35], [10.39, 1.75, 6.7], [9.29, 13.06, 3.34], [3.02, 10.35, 1.04], [0.68, 10.46, 1.4], [11.32, 2.18, 0.29], [12.56, 2.14, 9.97], [10.47, 11.33, 12.69], [6.95, 12.38, 14.32], [6.02, 3.62, 3.53], [0.71, 1.3, 4.24], [7.53, 8.67, 6.36], [8.92, 0.28, 11.66], [8.14, 6.82, 9.97], [2.22, 3.16, 10.73], [10.79, 7.61, 13.32], [10.64, 5.67, 2.39], [4.23, 9.87, 4.36], [2.16, 11.73, 12.22], [4.43, 0.29, 12.23], [7.61, 1.69, 0.35], [11.79, 14.24, 6.64], [1.61, 12.76, 6.62], [10.24, 5.63, 6.59], [9.72, 4.2, 12.36], [4.14, 12.97, 8.73], [3.23, 12.36, 14.26], [3.08, 13.44, 4.92], [4.29, 6.59, 10.61], [7.69, 11.46, 4.01], [0.68, 6.7, 9.88], [11.86, 5.91, 9.93], [4.4, 9.31, 6.66], [14.17, 13.16, 9.85], [3.1, 1.81, 7.53], [13.64, 10.0, 5.93], [1.17, 5.22, 7.1], [11.48, 2.82, 3.95], [5.38, 7.98, 3.47], [8.98, 4.54, 1.26], [6.47, 11.25, 11.48], [6.35, 3.35, 10.99], [10.31, 9.11, 8.44], [6.64, 0.38, 5.72], [3.0, 2.0, 1.11], [11.81, 1.13, 2.37], [1.33, 10.22, 8.95], [4.5, 0.34, 1.9], [4.28, 3.59, 14.31], [13.72, 9.19, 12.09], [12.97, 6.22, 4.26], [2.19, 4.76, 4.96], [1.91, 6.46, 13.54], [7.6, 3.84, 6.93], [5.04, 8.03, 14.06], [13.52, 3.88, 6.96], [6.92, 6.67, 13.51], [8.29, 9.29, 1.14], [11.37, 11.93, 3.27], [9.13, 1.19, 8.67], [4.55, 5.68, 8.44], [14.18, 7.74, 2.94], [10.33, 12.0, 10.38], [11.88, 10.81, 9.13], [14.02, 12.25, 5.35]]}}, "density": {"method": "The volume that VASP's r²SCAN+rVV10 gave after the learned potential's quench.", "known_error": "It was about 4% under the measured density in 32 chalcogenide glasses and films.", "g_per_cm3": 4.81}, "thermal_conductivity": {"method": "Calculated by the harmonic theory of Allen and Feldman, in r²SCAN+rVV10 without spin, by our plane-wave PAW DFT code. That relaxed the cell's atoms again at its volume, to 0.003 eV/Å, and found its force constants by perturbation theory, at 420 eV and Γ. They were interpolated to 4×4×4 wavevectors. The long-ranged forces of the Born charges are left out in this cell, where the filled and empty levels at that k-point, which may be a defect's, lie within 0.5 eV, and the levels there are smeared by 0.05 eV. A mode's diffusivity sums its couplings to the others by the heat flux, and we gave that sum's delta function a Gaussian's standard deviation of 0.35 meV, which is four spacings of the lower half of the modes. The modes have Bose–Einstein statistics, and the structure is frozen at every temperature. Anharmonicity, the long free paths of sound waves, any electrons' heat and a film's interfaces are left out.", "known_error": "It usually reads low, and it failed its check on changes. For about 35 chalcogenide glasses and films at room temperature, it gave a median of about 0.75 of the measured value, and 0.6 to 1.15 for eight in ten. Most bulk selenides read about 0.7, as did Ge₂Sb₂Te₅, the best-measured film, while one laboratory's films and two Te-rich glasses mostly read high. It followed the changes among bulk Ge–Ga–Se glasses, but among like tellurides it did worse than assuming none. Other temperatures are unchecked, and many such glasses soften or crystallise below 600 K.", "at_300_k_w_per_m_k": 0.153, "along_x_y_and_z_at_300_k_w_per_m_k": [0.139, 0.147, 0.171], "by_temperature_w_per_m_k": {"100 K": 0.14, "150 K": 0.147, "200 K": 0.15, "250 K": 0.152, "300 K": 0.153, "400 K": 0.153, "500 K": 0.154, "600 K": 0.154}}, "run_times": ["r²SCAN+rVV10 relaxation, perturbation theory and Allen–Feldman sums in our DFT code (100 atoms): 3,715 s on 16 vCPUs (AMD EPYC)."]}